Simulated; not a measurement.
{"formula": "Th2Cr2C3", "space_group": "C2/m", "property": "Bader charges", "method": {"name": "r²SCAN, with Bader's analysis of the density", "program": "our DFT code", "known_error": "In our tests on over 100 crystals, our DFT code's and VASP's mean charges of an element differed by 0.01 e in the median, and by about 0.3 e at most, in perchlorates, where our DFT code's match a calculation with all the electrons."}, "notes": ["Sites are numbered by element in the order of the structure's list, and are given only where an element's atoms differ by 0.05 e or more.", "A Bader charge is not an oxidation state: in a salt it's usually smaller, and in an alloy it also counts how the atoms share the space.", "Our own script averages the atoms' charges, and gives any maximum of the density on a bond between two like atoms of a non-metal or metalloid to those atoms.", "Electrons between the atoms, as in an electride, count as an atom's unless the density has a maximum there.", "The values leave out spin–orbit coupling.", "The remaining notes are on the crystal's structure and ground state.", "r²SCAN puts the magnetic metals Cr, Fe and Co too low in energy beside many of their compounds, so one that has been made can seem unstable, most of all where that element is among its competing phases.", "r²SCAN can give a metal moments that are too large, or that the real one lacks, and can choose the wrong order."], "structure": {"cell": {"a": 11.842, "b": 3.439, "c": 5.688, "beta": 116.37}, "sites": [["Th", "4i", 0.398, 0, 0.1846], ["Cr", "4i", 0.1651, 0, 0.3276], ["C", "2a", 0, 0, 0], ["C", "4i", 0.2529, 0, 0.7187]], "relaxed_in": "r²SCAN", "starting_structure": "a calculated one from the Alexandria database"}, "values": {"mean_charges_e": {"Th": 1.69, "Cr": 0.99, "C": -1.79}, "charges_of_unlike_sites_e": {"C1": -1.87, "C2": -1.75}, "mean_basin_volumes_Å3": {"Th": 21.2, "Cr": 11.0, "C": 13.1}}, "ground_state": {"method": "r²SCAN", "program": "our DFT code", "energy_above_hull_meV_per_atom": 45, "magnetic_order": "antiferromagnetic"}, "run_times": {"this_property": ["Our DFT code, r²SCAN single point with Bader charges (14 atoms, 480 k-points, spin-polarised): 1.7 min on 16 vCPUs (Intel Xeon)."]}}